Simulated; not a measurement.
{"formula": "K2Hg(CN)4", "space_group": "Fd-3m", "property": "relaxed structure and ground state", "method": {"name": "BLYP", "program": "dft", "in_general": "The crystal is relaxed with density functional theory in a plane-wave PAW code, using BLYP, a GGA functional, with spin. DFT starts from a learned potential's guess (PET-MAD or PET-OMat) where that lies near the starting structure, and from the starting structure too where the guess goes far. A few collinear magnetic orders are tried wherever a moment survives, and the relaxation keeps the starting symmetry unless such an order lowers it. All this is at 0 K, for perfectly ordered crystals, without zero-point energy, spin–orbit coupling, a Hubbard U or long-range dispersion forces."}, "structure": {"origin_choice": 2, "cell": {"a": 13.191}, "sites": [["K", "16c", 0, 0, 0], ["Hg", "8b", 0.375, 0.375, 0.375], ["C", "32e", 0.2769, 0.2769, 0.2769], ["N", "32e", 0.2258, 0.2258, 0.2258]], "relaxed_in": "BLYP", "starting_structure": "a calculated one from the Materials Project", "before_relaxation": {"space_group": "Fd-3m", "origin_choice": 2, "cell": {"a": 13.026}, "sites": [["K", "16c", 0, 0, 0], ["Hg", "8b", 0.375, 0.375, 0.375], ["C", "32e", 0.2771, 0.2771, 0.2771], ["N", "32e", 0.2251, 0.2251, 0.2251]]}}, "values": {"volume_Å3_per_atom": 26.08, "density_g_per_cm3": 2.22, "formation_energy_eV_per_atom": -0.035, "band_gap_eV": 5.88, "least_direct_gap_eV": 5.96, "magnetic_order": "none"}, "notes_on_the_results": {"notes": ["Relaxed K₂Hg(CN)₄: space group Fd-3m, 22 atoms in the primitive cell, 26.08 Å³ per atom, 2.22 g/cm³", "Neighbours: K has 6 N at 3.01 Å [KN₆ octahedron, angles 77 to 103°]. Hg has 4 C at 2.24 Å [HgC₄ tetrahedron]. C has 1 N at 1.17 Å and 1 Hg at 2.24 Å (N–C–Hg 180°). N has 1 C at 1.17 Å and 3 K at 3.01 Å.", "Formation energy: −0.035 eV per atom, from bcc K (space group Im-3m), solid Hg (space group R-3m), graphite (space group P6_3/mmc) and N₂ molecules.", "Magnetism: no moments survive from a start with parallel spins.", "Band gap (BLYP): 5.88 eV, indirect, from X to Γ. The least direct gap is 5.96 eV, at Γ."]}, "run_times": {"this_calculation": ["The learned potential PET-MAD, first guess at the structure, which DFT may not use (22 atoms): 12 s on 4 vCPUs (Intel Xeon).", "BLYP single point, 2 runs (22 atoms): 8 s (4×4×4 k-mesh) and 10 s (16 k-points, spin-polarised) on 4 vCPUs (AMD EPYC).", "BLYP relaxation (22 atoms, 16 k-points, 6 steps): 11 s on 4 vCPUs (AMD EPYC).", "BLYP single point with band energies, 2 runs (22 atoms, 16 k-points): 8 s (bands at 12 k-points) and 12 s (bands at 22 k-points) on 4 vCPUs (AMD EPYC).", "Together these used 4.1 vCPU-minutes."]}}